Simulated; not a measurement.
{"formula": "SrSc1.5Tb0.5S4", "space_group": "Pnma", "property": "random alloy", "of": {"alloy": "Sr(Sc1-xTbx)2S4", "x": 0.25}, "method": {"name": "r²SCAN on a special quasirandom cell of 112 atoms, at 0 K and without the entropy of mixing; the gap is HSE06's without spin–orbit coupling, self-consistent on one k-point, plus what a dense mesh adds in the end members, and with degenerate band edges averaged", "program": "Our DFT code, and icet 4.0 for the arrangement", "known_error": "In our tests on six semiconductors with 4f electrons in the core, HSE06's gap was narrower than the measured one, mostly an edge of absorption, by 0.35 eV on average and by up to 0.6; in 15 alloys, mostly of tetrahedral semiconductors, its bowing was 0.2 eV off on average."}, "notes": ["Real 4f levels can lie within the gap, and absorb light below it.", "Holding 4f in the core leaves false steps in volume: in our tests on insulators it was about 2% too large with Pr or Nd and 1 to 2% too small with Dy to Tm, against about 0.5% too large with La, Y or Lu. So the end members' difference in size, and the mixing energy that comes from it, can be far off where that difference is small.", "The distances are means over each shared site's 6 nearest atoms.", "Tb is spread evenly over 2 kinds of site, though real atoms may prefer one.", "Tb is calculated as trivalent, with its 4f electrons held in the core, so their moment and levels are left out. Its PAW file is pslibrary's, regenerated with an added f projector that was set by agreement with VASP."], "caution": "Some of these results are doubtful; see the notes after them.", "structure": {"cell": {"a": 11.781, "b": 3.849, "c": 13.882}, "sites": [["Sr", "4c", 0.2401, 0.25, 0.1646], [{"Sc": 0.75, "Tb": 0.25}, "4c", 0.0623, 0.25, 0.3902], [{"Sc": 0.75, "Tb": 0.25}, "4c", 0.081, 0.25, 0.9005], ["S", "4c", 0.086, 0.25, 0.5758], ["S", "4c", 0.2953, 0.25, 0.8357], ["S", "4c", 0.3757, 0.25, 0.5268], ["S", "4c", 0.4737, 0.25, 0.2842]], "relaxed_in": "r²SCAN", "starting_structure": "one between the relaxed SrSc2S4 and SrTb2S4, both begun in the structure of SrSc2S4, which is a measured one from the Crystallography Open Database"}, "values": {"band_gap_eV": 2.41, "band_gap_with_spin_orbit_eV": null, "gap_type": "direct", "valence_top_at": "Γ", "conduction_bottom_at": "Γ", "bowing_at_this_x_eV": 0.0, "end_members_gaps_in_this_structure_eV": {"SrSc2S4": 2.33, "SrTb2S4": 2.67}, "mixing_energy_meV_per_atom": 8.6, "interaction_parameter_eV_per_shared_site": 0.161, "formation_energy_eV_per_atom": -2.34, "density_g_per_cm3": 3.83, "volume_Å3_per_atom": 22.48, "volume_above_vegards_law_percent": 0.1, "mean_nearest_neighbour_distances_Å": {"Sc–S": 2.61, "Tb–S": 2.72}}, "ground_state": {"method": "r²SCAN", "program": "our DFT code", "energy_above_hull_meV_per_atom": 9}, "notes_on_the_results": {"notes": ["Those differ slightly, which adds to the error of any difference between the runs, and can by itself fail a check.", "The gap with spin–orbit coupling isn't given, since our DFT code can't add it with the PAW data that hold the 4f electrons of Tb in the core.", "The structure is the supercell's average, in SrSc2S4's symmetry, and the atoms lie up to 0.18 Å from its sites. A learned potential took the relaxation's first steps, and DFT finished it.", "The formation energy is relative to fcc Sr (ferromagnetic in r²SCAN, unlike the real metal; the moments lower that metal by about 8 meV per Sr atom), hcp Sc (ferromagnetic in r²SCAN, unlike the real metal; the moments lower that metal by about 40 meV per Sc atom), hcp Tb (taken without spin, though weak 5d moments would lower that metal by about 20 meV per atom in r²SCAN with 4f frozen) and orthorhombic S₈.", "Holding 4f in the core leaves false steps in formation energy from one lanthanide to the next. Gd's and Lu's, with 4f in the valence, are 0.15 and 0.2 too weak on that scale. The steps are smaller in alloys. A frozen 4f shell overstates the lanthanides' contraction. In our r²SCAN tests against measured cells, insulators' volumes were typically 2% too large with Pr or Nd and 1 to 2% too small with Dy to Tm, against 0.5% too large with Y, La or Lu."]}, "run_times": {"this_property": ["Our DFT code, r²SCAN single point (28 atoms, 20 k-points, spin-polarised): 45 s on 4 vCPUs (Intel Xeon).", "Our DFT code, r²SCAN single point (28 atoms, 64 k-points): 15 s on 16 vCPUs (AMD EPYC).", "Our DFT code, r²SCAN relaxation (28 atoms, 20 k-points, 5 steps): 13 s on 16 vCPUs (AMD EPYC).", "Our DFT code, r²SCAN single point with band energies (28 atoms, 20 k-points, bands at 64 k-points): 30 s on 16 vCPUs (Intel Xeon).", "Our DFT code, r²SCAN single point with band energies (28 atoms, 20 k-points, bands at 5 k-points): 34 s on 4 vCPUs (Intel Xeon).", "The learned potential PET-OMat, first guess at the structure, which DFT may not use (28 atoms): 7 s on 4 vCPUs (Intel Xeon).", "Our DFT code, r²SCAN single point, 4 runs (28 atoms): from 32 s (12 k-points, spin-polarised) to 54 s (32 k-points) on 4 vCPUs, summing to 2.7 min.", "Our DFT code, r²SCAN single point (28 atoms, 81 k-points): 13 s on 16 vCPUs (AMD EPYC).", "Our DFT code, r²SCAN relaxation, 3 runs (5 steps): from 10 s (28 atoms, 12 k-points) to 1.7 min (112 atoms, 2×2×2 k-mesh) on 16 vCPUs (AMD EPYC), summing to 2.1 min.", "Our DFT code, r²SCAN single point with band energies, 2 runs: 16 s (28 atoms, 12 k-points, bands at 45 k-points) and 32 s (112 atoms, 1 k-point, bands at 1 k-point) on 16 vCPUs (AMD EPYC).", "Our DFT code, r²SCAN single point with band energies (28 atoms, 12 k-points, bands at 4 k-points): 26 s on 4 vCPUs (Intel Xeon).", "The learned potential PET-OMat, relaxations of the shaken end members, with the choice of their supercell (112 atoms): 28 s on 4 vCPUs (Intel Xeon).", "Our DFT code, HSE06 single point with band energies (28 atoms, 24 k-points, bands at 3 k-points): 33 s on 32 vCPUs (AMD EPYC).", "Our DFT code, HSE06 single point with band energies (28 atoms, 4 k-points, bands at 3 k-points): 51 s on 16 vCPUs (AMD EPYC).", "Our DFT code, HSE06 single point with band energies (28 atoms, 12 k-points, bands at 3 k-points): 3.8 min on 32 vCPUs (AMD EPYC).", "Our DFT code, HSE06 single point with band energies (28 atoms, 4 k-points, bands at 3 k-points): 7.2 min on 16 vCPUs (AMD EPYC).", "icet and the learned potential PET-OMat, search for a special quasirandom structure, and its relaxation to start DFT from (112 atoms): 34 s on 4 vCPUs (Intel Xeon).", "Our DFT code, HSE06 single point with unfolded bands (112 atoms, 1 k-point, bands at 1 k-point): 13 min on 32 vCPUs (AMD EPYC).", "Together these used 13 vCPU-hours.", "Its runs, timed or not, include those on its pure end members."]}}